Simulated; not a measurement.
{"formula": "Li3Mn2NpS6", "space_group": "C2/m", "property": "magnetic ground state among collinear orders", "method": {"name": "r²SCAN", "program": "dft", "known_error": "On compounds of Ce, Yb and the actinides in our tests, it told rightly whether a magnet has a net moment or is an antiferromagnet in 29 of 41, and gave moments to 30 of 43 that have no magnetic order."}, "notes": ["The moments are spins alone, and a site's is that within a sphere whose radius is about 0.4 of its atom's shortest bond.", "A label such as S2 counts that element's sites, in the structure's order.", "The values with spin–orbit coupling rest on a further run, with no atom moved and the spins started along c. All the others leave it out. A small change in an actinide's spin doesn't show that the coupling matters little.", "The polarisation is averaged over about 0.1 eV.", "A partly filled 5f shell has several states in r²SCAN, and a calculation can end in one that is up to 0.1 eV per atom above the lowest, with another gap and another ranking of the magnetic orders.", "The moments on neptunium are the spins alone, without the orbital moment, which opposes the spin and is usually as large or larger. The real moments on neptunium, and their order, may be quite different, or they may vanish.", "Without a U, r²SCAN can turn an insulating sulfide or selenide with moments into a metal, as r²SCAN did GaV₄S₈ in our tests, though most such metals had no gap in HSE06 either.", "r²SCAN can give a metal moments that are too large, or that the real one lacks, and can choose the wrong order."], "caution": "Some of these results are doubtful; see the notes after them.", "structure": {"cell": {"a": 6.359, "b": 11.143, "c": 6.465, "beta": 108.7}, "sites": [["Li", "2a", 0, 0, 0], ["Li", "4g", 0, 0.3313, 0], ["Mn", "4h", 0, 0.1656, 0.5], ["Np", "2d", 0, 0.5, 0.5], ["S", "4i", 0.2351, 0, 0.7451], ["S", "8j", 0.2409, 0.1735, 0.262]], "relaxed_in": "r²SCAN", "starting_structure": "a calculated one from the Alexandria database"}, "values": {"magnetic_order": "ferromagnetic", "kind_of_order_is_decided_in_this_method": true, "net_moment_μB_per_formula_unit": 12.0, "magnetisation_T": 0.64, "site_moments_μB": {"Mn": 4.11, "Np": 2.98, "S2": -0.03}, "spin_polarisation_at_fermi_level_percent": 100, "whole_band_gap_of_the_insulating_spin_eV": 2.53, "with_spin_orbit": {"sizes_of_spin_moments_μB": {"Mn": 4.11, "Np": 2.79}, "net_spin_moment_μB_per_formula_unit": 11.87}, "without_it_on_the_same_k_points": {"sizes_of_spin_moments_μB": {"Mn": 4.11, "Np": 2.98}, "net_spin_moment_μB_per_formula_unit": 12.0}, "list_of_orders": [{"order": "parallel spins", "energy_meV_per_magnetic_atom": 0}, {"order": "spins opposed in none of the Mn–Np pairs at 3.69 Å, 2/3 of the Mn–Mn pairs at 3.70 Å and none at 6.45 Å", "energy_meV_per_magnetic_atom": 15.6}, {"order": "spins opposed in none of the Mn–Np pairs at 3.69 Å, 2/3 of the Mn–Mn pairs at 3.70 Å and all at 6.45 Å", "energy_meV_per_magnetic_atom": 15.6}, {"order": "Mn opposed to Np (spins opposed in all of the Mn–Np pairs at 3.69 Å, none of the Mn–Mn pairs at 3.70 Å and none at 6.45 Å)", "energy_meV_per_magnetic_atom": 16.1}]}, "ground_state": {"method": "r²SCAN", "program": "dft", "energy_above_hull_meV_per_atom": 11}, "notes_on_the_results": {"notes": ["By their coarse meshes of k-points, the list's energies can be several meV off.", "This is the lowest state found from 17 collinear starts. The list's distances and energies, per Mn or Np atom, are from rougher runs with fewer k-points, on the structure relaxed from parallel spins. With the two compared states relaxed and with the full k-points, the best other state lies 11.5 meV per Mn or Np atom higher. The list leaves out further states, from +16.7 up.", "The ground state's Fermi level lies about 0.3 eV below a gap of about 0.7 eV, with 1 hole between them for every 12 atoms. It is a half-metal, with its gap in the minority spin. r²SCAN puts the filled 5f levels of neptunium too high and the empty ones too low, which can close a gap, and then makes its magnetic order and spin polarisation unreliable."]}}